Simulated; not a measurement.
{"formula": "Co2Pt", "space_group": "Cm", "property": "orbital make-up of the electronic states", "method": {"name": "r²SCAN, with Löwdin's projections of the states", "program": "our DFT code", "known_error": "In our tests on 61 crystals, our DFT code and VASP agreed within 0.05 eV on a centre and 1 point on a share nine times in ten, but another choice of orbitals often changes a share by 10 to 60% of itself, and typically moves a centre by 0.1 eV, or by 0.3 for an early metal's d and 0.7 for a metal's p."}, "notes": ["Our DFT code projects the states on free atoms' orbitals, made orthogonal by Löwdin's method, and our own script averages over energy, so counts and shares are approximate.", "A shell's centre is the mean energy of the middle 80% of its filled states, over all its element's atoms, and its marks are the means around their 10% and 90% points. Its count includes its share of the bonds, so a formally empty shell has one too.", "Energies are from the Fermi level, and states are counted down to −12 eV. A shell may have gaps between its marks, so its centre is a mean and needn't be a level. Weight in a distant band can pull a mark far out, and the centre too.", "Densities of states are of both spins, and are converged to about 5%, except beside narrow peaks and in dips. Those at the Fermi level are averaged over about 0.1 eV, so beside a steep edge they take in its tail.", "The rest of the states lies in shells that aren't named, such as most elements' outer s, or in no orbital, as between the atoms. Most metals' empty p shells aren't projected on, so their neighbours' counts and shares take in part of that weight.", "These states are calculated without spin–orbit coupling, which would split Pt 5d.", "The remaining notes are on the crystal's structure and ground state.", "r²SCAN puts the magnetic metals Cr, Fe and Co too low in energy beside many of their compounds, so one that has been made can seem unstable, most of all where that element is among its competing phases.", "r²SCAN can give a metal moments that are too large, or that the real one lacks, and can choose the wrong order."], "structure": {"cell": {"a": 9.507, "b": 2.648, "c": 6.157, "beta": 104.1}, "sites": [["Co", "2a", 0, 0, 0], ["Co", "2a", 0.0605, 0, 0.6193], ["Co", "2a", 0.342, 0, 0.6778], ["Co", "2a", 0.6735, 0, 0.3573], ["Pt", "2a", 0.3984, 0, 0.2951], ["Pt", "2a", 0.7187, 0, 0.9437]], "relaxed_in": "r²SCAN", "starting_structure": "a calculated one from the Alexandria database"}, "values": {"filled_shells": {"Co 3d": {"electrons_per_atom": 7.7, "centre_eV": -2.76, "lower_mark_eV": -5.1, "upper_mark_eV": -0.8}, "Pt 5d": {"electrons_per_atom": 9.0, "centre_eV": -4.23, "lower_mark_eV": -6.5, "upper_mark_eV": -1.4}}, "states_at_the_fermi_level_per_eV_per_atom": 0.79, "mean_states_per_eV_per_atom_in_ranges_from_the_fermi_level": {"−1.5 to 0 eV": 1.1, "−0.3 to 0 eV": 0.75, "0 to 0.3 eV": 0.82, "0 to 1.5 eV": 1.06}, "shares_at_the_fermi_level_percent": {"Co 3d": 74, "Pt 5d": 14, "the rest": 12}, "states_at_the_fermi_level_per_eV_per_atom_of_its_element": {"Co 3d": 0.87, "Pt 5d": 0.34}}, "ground_state": {"method": "r²SCAN", "program": "our DFT code", "energy_above_hull_meV_per_atom": 74, "magnetic_order": "ferromagnetic"}, "notes_on_the_results": {"notes": ["Within 1.5 eV of the Fermi level the density of states, per eV and atom and averaged over about 0.1 eV, is highest (1.80) at the lower end of that range. Within 1.5 eV of the Fermi level it is lowest (0.35) at the upper end of that range.", "The remaining notes are on the crystal's structure and ground state.", "Another structure of this formula, one from Alexandria in space group Pnma, lies 34 meV per atom below the crystal."]}, "run_times": {"this_property": ["Our DFT code, r²SCAN single point with density of states (6 atoms, 1,176 k-points, 7,436-point k-mesh for the density of states, spin-polarised): 5.8 min on 16 vCPUs (Intel Xeon)."]}}